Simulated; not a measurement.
{"formula": "CrMnP2", "space_group": "Pmn2_1", "property": "band gap", "method": {"name": "HSE06, without phonons or spin–orbit coupling", "program": "dft", "known_error": "In our tests HSE06 closed several narrow gaps, of up to 0.3 eV, and an optical one of 0.75 eV. A zero can also be false where the real crystal has a lower symmetry."}, "notes": ["The run keeps the crystal's symmetry, so it could miss a gap that needs orbitals or charges to order.", "The remaining notes are on the crystal's structure and ground state.", "r²SCAN puts the magnetic metals Cr, Fe and Co too low in energy beside many of their compounds, so one that has been made can seem unstable, most of all where that element is among its competing phases.", "r²SCAN can give a metal moments that are too large, or that the real one lacks, and can choose the wrong order."], "caution": "The crystal's structure or ground state is in some doubt; see the notes after the results.", "structure": {"cell": {"a": 3.459, "b": 5.387, "c": 5.982}, "sites": [["Cr", "2a", 0, 0.238, 0], ["Mn", "2a", 0, 0.7367, 0.0882], ["P", "2a", 0, 0.0426, 0.3715], ["P", "2a", 0, 0.5531, 0.7183]], "relaxed_in": "r²SCAN", "starting_structure": "a calculated one from the Open Quantum Materials Database"}, "values": {"band_gap_eV": 0.0}, "ground_state": {"method": "r²SCAN", "program": "dft", "energy_above_hull_meV_per_atom": 13, "band_gap_eV": 0.0, "magnetic_order": "ferrimagnetic"}, "notes_on_the_results": {"notes": ["Neither spin has a gap at the Fermi level in HSE06.", "The remaining notes are on the crystal's structure and ground state.", "Another structure of this formula, one from the Materials Project in space group Pmc2_1, lies 7 meV per atom below the crystal."]}, "run_times": {"this_property": ["HSE06 single point with band energies (8 atoms, 160 k-points, bands at 13 k-points, spin-polarised): 5.7 min on 16 vCPUs (AMD EPYC).", "HSE06 single point (8 atoms, 160 k-points, spin-polarised): 90 s on 16 vCPUs (AMD EPYC).", "Together these used 1.9 vCPU-hours."]}}